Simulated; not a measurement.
{"material": "amorphous Zr₆₁Al₃₉ oxynitride with 44% N", "family": "amorphous high-κ oxides", "design": {"base": "Zr", "second": "Al", "second_percent": 39, "third": null, "third_percent": 0, "fourth": null, "fourth_percent": 0, "nitrogen": 44}, "nominal_atomic_percent": {"Al": 15.73, "N": 26.25, "O": 33.41, "Zr": 24.6}, "method": "One cell of this glass, which learned potentials quenched from the melt and DFT then relaxed. One cell's values scatter about the glass's. Springs kept the hot anions from pairing. So fast a quench leaves more disorder than a real glass has, and the composition may really crystallise or unmix. VASP then calculated the cells in r²SCAN+rVV10 at one k-point, without spin. A cell counts as relaxed if no force is over 0.15 eV/Å. A learned potential proposes how the ions follow a strain or a field, and directions in which it slides are pinned. That can leave one cell's modulus a fifth too high. The moduli are Voigt's averages, an upper bound. Neighbours are counted within 1.32 times the cation's usual distance to its three nearest anions, and their means are over the cations. The mean bond length averages each kind of bond's median. The formation energy is from the elements' crystals and molecules, whose runs had their own cutoff and k-meshes, with no correction. The electrons' responses are plain r²SCAN's. The spectrum is of independent electrons on a finer mesh, with the empty bands raised by HSE06's shift. Tauc's line is fitted where α is 30,000 to 200,000 per cm, and no gap is given where it ends well below the cells' lowest transitions. The index is at 633 nm, from ε∞ in a finite field, with that spectrum's dispersion.", "check_against_measurements": {"summary": "Against measurements on dense films and bulk glasses of oxides and oxynitrides, this method's mean error, and its root-mean-square error in a change, were: density 1% low and 5% (45 cases); Young's modulus 18% low and 21% (29 cases); index 1% high and 3% (34 cases); dielectric constant κ 3% low and 37% (76 cases); Tauc gap 13% low and 23% (31 cases, and 1 with no value). Over amorphous materials of all sorts, they were 1% high and 2% for 50 bond lengths, and 1% high and 13% for 53 coordination numbers. No formation energy or thermal conductivity was compared.", "properties": {"density": {"bar": "met", "least_change_taken_as_resolved": "12%"}, "Young's modulus": {"bar": "missed, with an error in a change of 21% (23% among films), against a bar of 11% and 64% for predicting no change", "least_change_taken_as_resolved": "26%"}, "refractive index": {"bar": "missed, with an error in a change of 4.1% among films, against a bar of 3.5% and 19% for predicting no change", "least_change_taken_as_resolved": "7%"}, "dielectric constant κ": {"bar": "missed, with an error in a change of 37% (45% among films), against a bar of 15% and 90% for predicting no change", "least_change_taken_as_resolved": "57%"}, "Tauc gap": {"bar": "missed, with an error in a change of 23%, against a bar of 9% and 39% for predicting no change", "least_change_taken_as_resolved": "26%"}, "mean bond length": {"bar": "missed, with an error in a change of 2.7% among films, against a bar of 2% and 22% for predicting no change", "least_change_taken_as_resolved": "4%"}, "mean coordination number": {"bar": "missed, with an error in a change of 13% (15% among films), against a bar of 10% and 69% for predicting no change", "least_change_taken_as_resolved": "17%"}}}, "known_limit": "In the comparison with measurements, five of nine films with much La or Zr had a calculated κ of 1.6 to 1.8 times the measured one, though two of LaLuO₃ had a third too little. So a rise in κ that comes from adding either may not be real.", "atoms_in_the_cell": {"Al": 15, "N": 25, "O": 33, "Zr": 24}, "density_g_per_cm3": 4.788, "youngs_modulus_gpa": 139.878, "mean_coordination": 5.282, "mean_bond_length_angstrom": 2.065, "formation_energy_ev_per_atom": -2.582, "static_dielectric_constant": 19.904, "refractive_index": 2.332, "tauc_gap_ev": 3.469, "bulk_modulus_gpa": 126.592, "shear_modulus_gpa": 53.151, "electronic_dielectric_constant": 5.13, "hse06_gap_between_levels_at_gamma_ev": 3.391, "failures": [], "structure_from_the_learned_potential": {"cubic_cell_side_angstrom": 10.66, "positions_angstrom": {"Al": [[1.946, 1.952, 1.992], [1.276, 4.783, 6.995], [2.172, 3.993, 4.13], [6.403, 0.638, 4.577], [8.202, 9.798, 9.25], [6.853, 8.275, 5.291], [9.683, 7.747, 4.271], [5.619, 8.693, 0.284], [10.428, 4.61, 4.028], [7.703, 5.34, 4.838], [4.321, 9.16, 4.534], [3.493, 6.431, 3.136], [8.812, 4.791, 0.039], [5.809, 3.988, 7.814], [8.792, 4.475, 7.702]], "N": [[10.223, 5.838, 0.31], [6.121, 9.523, 4.113], [4.724, 5.717, 1.914], [4.686, 1.269, 5.084], [4.684, 3.025, 9.021], [9.428, 0.132, 8.084], [6.865, 4.272, 3.587], [5.02, 3.771, 6.18], [8.614, 8.371, 5.598], [6.011, 0.707, 7.622], [3.745, 7.424, 4.662], [0.691, 8.463, 4.7], [3.183, 9.974, 3.311], [3.396, 9.728, 6.126], [5.278, 5.622, 8.279], [0.867, 0.754, 3.011], [6.131, 1.644, 2.968], [0.86, 4.021, 5.394], [0.943, 1.215, 9.603], [2.973, 2.475, 3.446], [3.275, 1.263, 0.751], [5.806, 7.883, 6.831], [3.148, 4.906, 10.356], [2.691, 6.112, 7.054], [8.104, 0.967, 5.281]], "O": [[3.64, 4.955, 4.272], [7.779, 5.303, 6.539], [8.768, 1.023, 2.154], [1.602, 3.509, 8.216], [4.004, 9.28, 0.757], [9.292, 5.968, 4.144], [7.366, 3.306, 8.139], [1.144, 4.878, 2.947], [1.569, 6.982, 9.88], [7.753, 1.007, 9.646], [9.62, 2.9, 7.367], [1.417, 3.277, 0.901], [9.433, 3.269, 3.441], [6.049, 2.887, 0.571], [6.83, 8.059, 1.485], [6.448, 9.117, 9.32], [8.928, 9.846, 0.236], [6.558, 6.675, 4.5], [6.148, 10.489, 0.856], [0.637, 8.286, 7.581], [3.814, 0.56, 8.87], [7.328, 5.035, 0.965], [2.361, 1.654, 6.612], [5.354, 7.035, 10.186], [9.428, 8.671, 2.774], [8.717, 8.14, 8.692], [8.31, 5.524, 9.134], [0.279, 0.569, 5.721], [3.423, 8.663, 8.864], [1.056, 9.591, 0.747], [2.152, 7.148, 2.167], [10.42, 5.463, 7.695], [9.03, 3.042, 0.324]], "Zr": [[4.803, 9.591, 7.653], [2.139, 8.028, 6.087], [2.398, 0.758, 4.713], [4.297, 1.883, 7.012], [2.594, 2.838, 9.88], [4.59, 5.97, 6.071], [9.799, 1.398, 4.052], [5.714, 1.362, 9.808], [10.33, 6.896, 9.131], [1.363, 9.123, 2.662], [4.559, 0.377, 2.117], [1.433, 5.518, 0.928], [6.77, 7.076, 8.506], [5.179, 4.742, 10.608], [9.981, 9.445, 6.551], [9.708, 1.151, 10.593], [7.931, 9.726, 2.013], [7.964, 1.459, 7.313], [3.373, 6.609, 9.03], [0.558, 1.717, 7.604], [4.988, 3.141, 4.128], [7.516, 2.92, 2.121], [2.557, 10.163, 10.246], [6.522, 6.182, 2.425]]}}, "structure_relaxed_by_dft": {"cubic_cell_side_angstrom": 10.639, "positions_angstrom": {"Al": [[1.947, 1.943, 1.991], [1.274, 4.783, 6.984], [2.168, 3.964, 4.144], [6.393, 0.644, 4.538], [8.171, 9.785, 9.212], [6.828, 8.262, 5.269], [9.685, 7.733, 4.269], [5.608, 8.669, 0.289], [10.414, 4.6, 4.019], [7.695, 5.332, 4.826], [4.302, 9.136, 4.5], [3.438, 6.408, 3.161], [8.791, 4.765, 0.047], [5.783, 3.968, 7.81], [8.767, 4.488, 7.696]], "N": [[10.206, 5.818, 0.314], [6.097, 9.509, 4.092], [4.66, 5.676, 1.937], [4.7, 1.278, 5.074], [4.654, 3.01, 8.996], [9.413, 0.158, 8.08], [6.859, 4.257, 3.58], [5.03, 3.761, 6.163], [8.591, 8.401, 5.549], [6.01, 0.701, 7.62], [3.743, 7.404, 4.671], [0.706, 8.43, 4.735], [3.155, 9.945, 3.294], [3.411, 9.729, 6.098], [5.273, 5.599, 8.292], [0.869, 0.752, 3.02], [6.099, 1.646, 2.929], [0.846, 3.987, 5.394], [0.958, 1.205, 9.55], [2.967, 2.467, 3.444], [3.266, 1.258, 0.741], [5.803, 7.851, 6.816], [3.136, 4.886, 10.337], [2.691, 6.095, 7.052], [8.063, 1.019, 5.263]], "O": [[3.614, 4.943, 4.312], [7.76, 5.318, 6.531], [8.75, 0.984, 2.166], [1.589, 3.509, 8.194], [3.989, 9.259, 0.721], [9.285, 5.96, 4.143], [7.341, 3.319, 8.153], [1.173, 4.892, 2.968], [1.566, 6.99, 9.9], [7.73, 0.986, 9.638], [9.59, 2.92, 7.362], [1.409, 3.266, 0.916], [9.429, 3.267, 3.408], [6.038, 2.881, 0.556], [6.811, 8.028, 1.495], [6.442, 9.078, 9.31], [8.91, 9.791, 0.213], [6.552, 6.667, 4.48], [6.147, 10.446, 0.856], [0.662, 8.289, 7.608], [3.825, 0.54, 8.845], [7.303, 5.022, 0.962], [2.367, 1.649, 6.591], [5.316, 7.02, 10.175], [9.516, 8.65, 2.743], [8.717, 8.157, 8.599], [8.305, 5.534, 9.129], [0.27, 0.555, 5.714], [3.396, 8.641, 8.789], [1.016, 9.622, 0.727], [2.122, 7.17, 2.183], [10.402, 5.473, 7.684], [9.02, 3.013, 0.319]], "Zr": [[4.811, 9.578, 7.622], [2.161, 8.025, 6.108], [2.39, 0.747, 4.698], [4.298, 1.87, 6.991], [2.576, 2.836, 9.862], [4.587, 5.94, 6.066], [9.773, 1.397, 4.035], [5.706, 1.357, 9.81], [10.314, 6.899, 9.123], [1.295, 9.108, 2.64], [4.536, 0.354, 2.101], [1.441, 5.514, 0.947], [6.763, 7.058, 8.486], [5.174, 4.721, 10.571], [9.962, 9.405, 6.574], [9.711, 1.121, 10.541], [7.955, 9.665, 1.984], [7.943, 1.481, 7.296], [3.36, 6.599, 9.043], [0.557, 1.737, 7.548], [4.98, 3.143, 4.111], [7.51, 2.897, 2.113], [2.533, 10.135, 10.182], [6.465, 6.149, 2.429]]}}, "run_times": ["melt and quench on the learned potential PET-MAD-S 1.6 (with VASP's single points, to correct its pressure), 6 runs (97 to 102 atoms): 5,882 to 9,170 s each on 4 vCPUs (AMD EPYC, Intel Xeon).", "r²SCAN+rVV10 relaxation in VASP, 6 runs (97 to 102 atoms): 242 to 686 s each on 16 vCPUs (AMD EPYC, Intel Xeon).", "r²SCAN response to a field in VASP, 4 runs (97 to 102 atoms): 1,228 to 1,856 s each on 16 vCPUs (AMD EPYC, Intel Xeon).", "r²SCAN+rVV10 force constants in VASP, 4 runs (97 to 102 atoms): 345 to 913 s each on 16 vCPUs (AMD EPYC, Intel Xeon).", "r²SCAN+rVV10 elastic constants in VASP, 6 runs (97 to 102 atoms): 737 to 1,039 s each on 16 vCPUs (AMD EPYC, Intel Xeon).", "HSE06 levels in VASP, 4 runs (97 to 102 atoms): 193 to 262 s each on 16 vCPUs (AMD EPYC, Intel Xeon).", "r²SCAN optical spectrum in VASP, 4 runs (97 to 102 atoms): 471 to 1,146 s each on 16 vCPUs (AMD EPYC, Intel Xeon)."]}